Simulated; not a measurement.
{"formula": "Zn3InGaO6", "space_group": "R3m", "property": "point defect", "of": {"defect": "Li on Zn's site", "site": ["Zn", "3a", 0, 0, 0.1243]}, "method": {"name": "r²SCAN supercell at one k-point, searched from several starting structures in PBEsol, corrected for its size, and set against HSE06's band edges", "program": "VASP 6.6.1, with our DFT code for the band edges and the permittivity, and pydefect 0.10.1 for the correction", "known_error": "Twenty-four acceptors' levels were 0.26 eV from measured ones on average, and mostly too deep, and localised holes were up to 0.8 eV too deep; formation energies were 0.5 eV off for Schottky and Frenkel pairs, nearly all in halides, and a like calculation of neutral oxygen vacancies was 0.8 eV off."}, "notes": ["The remaining notes are on the crystal's structure and ground state.", "The gap of an oxide of Zn, Cd, In or tetravalent Sn in r²SCAN is often half the real one."], "caution": "Some of these results are doubtful; see the notes after them.", "values": {"host_band_gap_eV": 2.8, "stable_charges": [1, 0, -1], "transition_levels": [{"charges": "+1/0", "above_valence_band_eV": null, "below_conduction_band_eV": null}, {"charges": "0/-1", "above_valence_band_eV": 0.65, "below_conduction_band_eV": 2.15, "kind": "hole localised at the defect"}], "formation_energy_with_fermi_level_at_valence_band_top_eV": {"+1": 1.92, "0": 1.97, "-1": 2.62}, "formation_energy_with_fermi_level_in_mid_gap_eV": 1.22, "growth_for_these_energies": {"favours_the_defect": "most", "chemical_potentials_from_elements_at_0_K_eV": {"Li": -2.91, "Zn": -2.17}, "in_equilibrium_with": ["the phases into which the crystal would decompose, in its place", "O₂ gas at 1000 K and 1 bar", "solid ZnO from the Materials Project", "solid ZnGa₂O₄ from the Materials Project", "solid LiGaO₂ from the Materials Project"]}, "unpaired_electrons": {"+1": 0, "0": 1, "-1": 0}, "capture_of_a_carrier": {"charge_before": 0, "captures": "electron", "zero_phonon_line_eV": 2.15, "relaxation_energy_eV": 0.81, "mean_phonon_energy_meV": 47, "huang_rhys_factor": 17.5, "classical_barrier_to_nonradiative_capture_eV": 0.55, "emission_peak_if_radiative_eV": 1.33, "emission_width_at_300_K_eV": 0.54}}, "structure": {"cell": {"a": 3.288, "c": 41.393}, "sites": [["Zn", "3a", 0, 0, 0], ["Zn", "3a", 0, 0, 0.1243], ["Zn", "3a", 0, 0, 0.5197], ["In", "3a", 0, 0, 0.2599], ["Ga", "3a", 0, 0, 0.3955], ["O", "3a", 0, 0, 0.0624], ["O", "3a", 0, 0, 0.1719], ["O", "3a", 0, 0, 0.3481], ["O", "3a", 0, 0, 0.4431], ["O", "3a", 0, 0, 0.5671], ["O", "3a", 0, 0, 0.9528]], "relaxed_in": "r²SCAN", "starting_structure": "a calculated one from the Materials Project"}, "ground_state": {"method": "r²SCAN", "program": "our DFT code", "energy_above_hull_meV_per_atom": 14, "magnetic_order": "none"}, "notes_on_the_results": {"notes": ["Charges from +1 to −1 were calculated, in a supercell of 99 atoms whose images lie 9.9 Å apart. There, at one mean-value k-point, away from Γ, VASP relaxed eleven defect structures with PBEsol, and then, with r²SCAN, the best at each charge that the defect held. A relaxation stops, often at its first step in the second functional, once it is predicted to gain under 4 meV more in the first or 8 meV in the second, and that gain is counted. One that runs out of steps may have up to 50 meV left. The size correction (after Kumagai and Oba) uses a static permittivity of 9.6 to 11.5 by axis. Of three sites it is on the one that is lowest at a charge of −1, by 0.03 and 0.20 eV in PBEsol. Its other charges were started only there, and on another site its levels may differ.", "Aligned by the mean electrostatic potential, HSE06's valence-band top lies 0.92 eV below r²SCAN's, and its conduction-band bottom 0.32 eV above r²SCAN's, whose gap is 1.55 eV with the supercell's settings. Unless it is said below, a deep level stays put while those edges move, so its depth changes by that edge's shift.", "The level (+1/0) isn't settled, since if the localised hole comes out too deep, it comes out too near the valence band. The crossing (+1/−1) doesn't depend on that, and lies 0.35 eV above the valence-band top. At the level (0/−1) the hole is localised on a single O (one with 1 Li and 3 Zn neighbours). Its energy is taken from the orbital that it empties, in the distorted cell with that orbital filled, since r²SCAN would spread it out, and moves with the valence-band top from r²SCAN to HSE06.", "At a charge of −1, it has 4 O at 1.97 to 2.00 Å, where Zn had 4 O at 1.99 Å. At a charge of +1, it has 5 O at 1.88 to 2.17 Å, where Zn had 4 O at 1.99 Å, and lies 0.4 Å off the site, and 2 O atoms have moved 0.8 Å off their sites, and two O have formed a bond of 1.56 Å. At a charge of 0 the defect has the localised hole. 70% of its orbital is on one O. The O's 3 bonds to Zn, of 1.94 Å, lengthen by 0.07 Å, and its bond to Li, of 1.97 Å, lengthens by 0.51 Å. The O moves 0.25 Å relative to those neighbours.", "These energies put the crystal 14 meV per atom above its competing phases of other formulas, which is within the functional's error, so it is taken as level with them, which narrows the chemical potentials' range or fixes them.", "At a charge of 0 the defect can capture an electron from the conduction-band bottom, which frees 2.15 eV. The atoms then move, by 2.2 amu^½ Å in mass-weighted distance, and give 0.81 eV to phonons, so the emission peaks at 1.33 eV. Of that relaxation, 0.22 eV is the correction for the cell's size, mostly for the ions' polarisation beyond it. The motion and its forces are only those within the cell. By the forces that set off that motion, the phonons' mean energy is 47 meV, and so the Huang–Rhys factor is 17. That makes the band 0.46 eV wide at half its height in the cold, and 0.54 eV at 300 K. The two states' parabolas cross 0.55 eV up, which is the classical barrier to capture without light. Any error in HSE06's gap passes into these energies. Stiff modes rule the phonons' mean energy, so the Huang–Rhys factor is a lower bound. In our tests in GaN, this method's emission peaks were 0.15 to 0.9 eV too low.", "These numbers aren't settled, and are only for information. Counted from the valence-band top, the runs put the level (+1/0) at 0.05 eV.", "O₂ is taken as no richer than at 1000 K and 1 bar, and all else is at 0 K. With the Fermi level less than 0.18 eV below the conduction-band bottom its energy is below zero, so it would form until it had pushed the Fermi level back.", "The charge 0 is stable by only 0.30 eV, which is within this method's error, so it may not be stable at all. This Li has no valence electron left to give once the defect's charge is −1, so at +1 the further holes are on the host's atoms. Only the nearest neighbours are listed, so longer bonds may be left out. HSE06 often makes so wide a gap too narrow, by a few tenths of an eV or, in the widest, by over 2 eV, so levels may lie further from one edge or both than is given, and one just inside the true gap may be missed. The edges' error also passes into the formation energies of charged states, and of those with a shallow or localised carrier."]}, "run_times": {"this_property": ["Our DFT code, r²SCAN single point (11 atoms, 100 k-points): 7 s on 4 vCPUs (Intel Xeon Platinum 8488C).", "Our DFT code, HSE06 single point with band energies (11 atoms, 100 k-points, bands at 1 k-point): 48 s on 16 vCPUs (AMD EPYC).", "Our DFT code, r²SCAN single point with band energies (11 atoms, 169 k-points, bands at 4 k-points): 10 s on 4 vCPUs (AMD EPYC).", "Our DFT code, r²SCAN DFPT Γ-point phonons, permittivity and Born charges with their ground state (11 atoms, 128 k-points, further k-points of its own for the field's response): 62 s on 16 vCPUs (AMD EPYC).", "pydefect, finite-size charge corrections, 16 runs: 2 to 6 s each on 4 vCPUs, summing to 43 s.", "Its runs, timed or not, include those on the perfect crystal, and any on an element, but not those behind its hull of competing phases."]}}